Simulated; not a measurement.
{"formula": "ZrFe2Pd8", "space_group": "C2/m", "property": "band gap", "method": {"name": "HSE06, without phonons or spin–orbit coupling", "program": "dft", "known_error": "In our tests HSE06 closed several narrow gaps, of up to 0.3 eV, and an optical one of 0.75 eV. A zero can also be false where the real crystal has a lower symmetry."}, "notes": ["The remaining notes are on the crystal's structure and ground state.", "r²SCAN puts the magnetic metals Cr, Fe and Co too low in energy beside many of their compounds, so one that has been made can seem unstable, most of all where that element is among its competing phases.", "r²SCAN can give a metal moments that are too large, or that the real one lacks, and can choose the wrong order."], "structure": {"cell": {"a": 13.881, "b": 3.988, "c": 6.28, "beta": 108.01}, "sites": [["Zr", "2a", 0, 0, 0], ["Fe", "4i", 0.2778, 0, 0.349], ["Pd", "4i", 0.1044, 0, 0.463], ["Pd", "4i", 0.1822, 0, 0.9211], ["Pd", "4i", 0.3544, 0, 0.7976], ["Pd", "4i", 0.456, 0, 0.2734]], "relaxed_in": "r²SCAN", "starting_structure": "a calculated one from the Alexandria database"}, "values": {"band_gap_eV": 0.0}, "ground_state": {"method": "r²SCAN", "program": "dft", "energy_above_hull_meV_per_atom": 44, "band_gap_eV": 0.0, "magnetic_order": "ferromagnetic"}, "notes_on_the_results": {"notes": ["Neither spin has a gap at the Fermi level in HSE06."]}, "run_times": {"this_property": ["HSE06 single point with band energies (11 atoms, 135 k-points, bands at 17 k-points, spin-polarised): 1.9 min on 16 vCPUs (AMD EPYC).", "HSE06 single point (11 atoms, 135 k-points, spin-polarised): 63 s on 16 vCPUs (AMD EPYC).", "Together these used 48 vCPU-minutes."]}}